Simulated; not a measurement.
{"formula": "Li2CaPaF8", "space_group": "I-4", "property": "refractive index and optical absorption", "method": {"name": "r²SCAN by independent particles, moved to HSE06's gap, without excitons, local fields, phonons or spin–orbit coupling", "program": "dft", "known_error": "We have no test on magnets, and in our tests on 54 other crystals with direct gaps over 1.2 eV, it missed the refractive index measured below the gap by 3% on average."}, "notes": ["Spin–orbit coupling, which is left out, splits a partly filled f shell, and may change the gap and this spectrum markedly.", "The onsets share the error of HSE06's gap. We have no test on such magnets, and in our tests on four magnetic dioxides of actinides HSE06 missed the measured gap by 0.3 eV on average.", "The remaining notes are on the crystal's structure and ground state.", "Few compounds of Pa have been made, so a missing competing phase is likelier than usual.", "A partly filled 5f shell has several states in r²SCAN, and a calculation can end in one that is up to 0.1 eV per atom above the lowest, with another gap and another ranking of the magnetic orders.", "r²SCAN puts the filled 5f levels of protactinium too high and the empty ones too low, so the real gap may be much wider than r²SCAN's, as it was by 1.5 to 2 eV in our tests of three dioxides.", "With spin–orbit coupling a gap in r²SCAN is usually too narrow, so it needn't be nearer the real one than the gap without.", "r²SCAN can choose the wrong magnetic order, or give one to a crystal that really has none."], "caution": "Some of these results are doubtful; see the notes after them.", "values": {"refractive_index_at_long_wavelengths": 1.48, "electronic_permittivity": 2.2, "refractive_index_at_589_nm": 1.49, "refractive_index_at_589_nm_by_polarisation": {"across c": 1.48, "along c": 1.51}, "birefringence_at_long_wavelengths": 0.021, "birefringence_at_589_nm": 0.022, "abbe_number": 88, "onset_of_direct_absorption_at_1_per_μm_eV": 4.02, "onset_above_band_gap_eV": 0.65, "onset_of_direct_absorption_at_10_per_μm_eV": 5.98, "direct_absorption_at_589_nm_per_μm": 0, "efficiency_of_an_ideal_solar_cell_0.5_μm_thick_by_direct_absorption_percent": 0.2}, "structure": {"cell": {"a": 5.229, "c": 11.032}, "sites": [["Li", "2a", 0, 0, 0], ["Li", "2c", 0, 0.5, 0.25], ["Ca", "2b", 0, 0, 0.5], ["Pa", "2d", 0, 0.5, 0.75], ["F", "8g", 0.1575, 0.276, 0.9173], ["F", "8g", 0.1609, 0.7784, 0.3267]], "relaxed_in": "r²SCAN", "starting_structure": "a calculated one, made by putting other elements into a structure from the Materials Project or the Crystallography Open Database and relaxing it with the learned potential PET-OMat"}, "ground_state": {"method": "r²SCAN", "program": "dft", "energy_above_hull_meV_per_atom": 0, "magnetic_order": "ferromagnetic", "kind_of_order_is_decided_in_this_method": false}, "notes_on_the_results": {"notes": ["Every transition is moved up by 2.34 eV, which makes the least direct gap 3.37 eV, as in HSE06. That is also its band gap, to within 0.02 eV.", "The transition across r²SCAN's least direct gap, at Γ, is forbidden or nearly so: its Kane energy 2|p|²/m is under 0.01 eV. No transition at that point up to 3.0 eV higher has a mean Kane energy of 1 eV.", "Direct absorption that is under 1 per μm, but can still matter in a thick piece, begins at the least direct gap of 3.37 eV.", "Some polarisation reaches 1 per μm at 4.01 eV, and each has done so by 5.95 eV. But they don't all reach it at once until 8.81 eV. By axis, it is first reached at 4.01 eV across c and 5.94 eV along c.", "Up to 10 eV, the mean ε₂, smoothed by 0.1 eV, has peaks of 0.45 at 6.0 eV and 0.63 at 9.1 eV.", "The shift exceeds the gap that it corrects, so the strength of the absorption near the edge is uncertain. Where that absorption is strong, the index is uncertain too, even at long wavelengths. In a magnet one shift for all transitions is crude, and those within an ion's own shell, which colour many such crystals, are missing. With Pa, spin–orbit coupling could lower the edge by anything from almost nothing to about 1.2 eV, and no value from this spectrum is corrected for that. If p, d or f levels of Pa form a band edge, spin–orbit coupling mixes them, which can brighten a weak or forbidden transition, though not one that parity forbids, and can shrink the spread between polarisations. r²SCAN misplaces the f levels of Pa, so the transitions from or to them are unreliable.", "The remaining notes are on the crystal's structure and ground state.", "The ground state's moments on protactinium are the spins alone, without the orbital moments that spin–orbit coupling brings. The real moments on protactinium, and their order, may be quite different, or they may vanish.", "The magnetic order is undecided, since the lowest states are too close to rank with confidence."]}, "run_times": {"this_property": ["HSE06 single point, 2 runs (12 atoms, 4×4×4 k-mesh, spin-polarised): 37 to 69 s each on 16 vCPUs (AMD EPYC).", "PBEsol+U single point, 2 runs (12 atoms, 16 k-points, spin-polarised): 9 s each on 4 vCPUs (Intel Xeon).", "PBEsol+U search for the lowest filling of the orbitals (12 atoms, 16 k-points, spin-polarised, light settings): 22 s on 4 vCPUs (Intel Xeon).", "r²SCAN single point with independent-particle optics, 2 runs (12 atoms, 256 k-points, spin-polarised): 98 s (1 k-point for the optics, 33 empty bands) and 10 min (52 empty bands, k·p interpolation between the k-points) on 4 vCPUs (Intel Xeon).", "Together these used 79 vCPU-minutes."]}}